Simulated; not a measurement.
{"formula": "CsMgSbCl6", "space_group": "P312", "property": "band gap", "method": {"name": "HSE06, without phonons or spin–orbit coupling, but for the values that name the coupling", "program": "dft"}, "notes": ["HSE06's band edges were sought on its k-mesh, at points where the ground state's bands lie at or near their edges, and where its own levels pointed to a narrower gap. So a place that symmetry doesn't fix is usually taken from those bands, and is only rough.", "The change that spin–orbit coupling makes to the gap is from HSE06 made self-consistent with it.", "Coordinates of k are in the reciprocal axes of the conventional cell."], "structure": {"cell": {"a": 6.698, "c": 7.69}, "sites": [["Cs", "1a", 0, 0, 0], ["Mg", "1d", "1/3", "2/3", 0.5], ["Sb", "1f", "2/3", "1/3", 0.5], ["Cl", "6l", 0.0174, 0.3783, 0.6918]], "relaxed_in": "r²SCAN+rVV10", "starting_structure": "a calculated one from the Alexandria database"}, "values": {"band_gap_eV": 4.34, "gap_type": "indirect", "valence_top_at": "near k = (0.67, −0.33, 0.44)", "conduction_bottom_at": "A", "least_direct_gap_eV": 4.44, "least_direct_gap_at": "A", "band_gap_with_spin_orbit_eV": 4.09, "gap_type_with_spin_orbit": "indirect, but nearly direct", "least_direct_gap_with_spin_orbit_eV": 4.1}, "ground_state": {"method": "r²SCAN+rVV10", "program": "dft", "energy_above_hull_meV_per_atom": 56, "band_gap_eV": 3.79, "band_gap_with_spin_orbit_eV": 3.52, "magnetic_order": "none"}, "notes_on_the_results": {"on_the_method": {"known_error": "In our tests on ten ionic halides to which it gave 4 to 6 eV, HSE06 was 1.1 to 2.6 eV narrower than the measured band gap."}}, "run_times": {"this_property": ["HSE06 single point with band energies, 2 runs (9 atoms, 3×3×3 k-mesh): 22 s (bands at 4 k-points) and 29 s (bands at 6 k-points) on 16 vCPUs (Intel Xeon).", "HSE06+SOC single point with band energies (9 atoms, 3×3×3 k-mesh, bands at 4 k-points): 3.9 min on 16 vCPUs (Intel Xeon).", "Together these used 77 vCPU-minutes."]}}